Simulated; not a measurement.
{"formula": "ScZrAg2", "space_group": "P4mm", "property": "optical response and colour of a metal", "method": {"name": "r²SCAN", "program": "dft", "known_error": "In our tests on 21 metals, its reflectance near 633 nm missed the measured one by 4 percentage points in the median, but by 19 to 28 in copper, TiN and AuAl₂, and in an earlier test by 38 in VN."}, "notes": ["The spectrum is that of independent particles, without local fields or spin–orbit coupling. The free electrons' damping isn't calculated, but taken as 0.1 eV. The transitions between bands are smeared by 0.1 eV, and their lifetimes, which would smooth peaks and dips, are left out.", "A reflectance is a flat surface's at normal incidence, and the colour is that of its mirror reflection in daylight. They and ε are means over polarisations. The film is free-standing and has that mean ε, and the sunlight is AM1.5G. The sphere is far smaller than the wavelength, and a value for a range is a mean over photon energy. The dip is the lowest clear local minimum from 390 to 750 nm, and its place is only rough.", "r²SCAN puts the filled d bands of Ag too high, so any transitions from them begin too low, in a true metal by some tenths of an eV.", "The lowest plasmon is taken as the first energy at which ε₁ rises through zero with an ε₂ under 2, or under 5 if that zero is sharp. The strongest peak of energy loss can lie far higher. Over 8 eV ε₁ often grazes zero, so the plasmon can be many eV wide, and another zero could have counted. Its energy hasn't been tested against measurement."], "structure": {"cell": {"a": 3.473, "c": 6.624}, "sites": [["Sc", "1a", 0, 0, 0], ["Zr", "1b", 0.5, 0.5, 0.2914], ["Ag", "1a", 0, 0, 0.5358], ["Ag", "1b", 0.5, 0.5, 0.7643]], "relaxed_in": "r²SCAN", "starting_structure": "a calculated one from the Alexandria database"}, "values": {"unscreened_plasma_energy_of_free_electrons_eV": 3.52, "least_unscreened_plasma_energy_over_polarisations_eV": 3.35, "polarisation_of_plasmon_and_onset": "along c", "lowest_plasmon_eV": 11.21, "interband_onset_eV": null, "reflectance_percent": {"450 nm": 56, "550 nm": 57, "633 nm": 56, "650 nm": 56}, "permittivity_at_633_nm": {"ε1": -0.18, "ε2": 24}, "dip_in_reflectance": {"wavelength_nm": 740, "reflectance_percent": 56}, "interband_ε2": {"0.5 eV": 33, "0.75 eV": 38, "1 eV": 30, "1.25 eV": 31, "1.5 eV": 24, "2 eV": 23, "3 eV": 11, "5 eV": 5.6}, "plasmonic_quality_−ε1/ε2_at_633_nm": 0.01, "colour_CIELAB": {"L*": 81, "a*": -4, "b*": 0, "C*": 4}, "sunlight_absorbed_by_an_opaque_piece_percent": 42, "daylight_through_a_10_nm_film_percent": 19, "width_of_hyperbolic_range_eV": 0.0, "absorption_of_a_small_sphere_in_water_um2_per_um3": {"400 to 700 nm": 16, "700 to 1350 nm": 4.9}, "mean_interband_ε2_from_800_to_2500_nm": 32}, "ground_state": {"method": "r²SCAN", "program": "dft", "energy_above_hull_meV_per_atom": 77, "magnetic_order": "none"}, "notes_on_the_results": {"notes": ["The free electrons' plasma energy is 3.52 eV (3.3 across c and 3.8 along c). The plasmon is given for light polarised along c, where the crystal conducts best. That polarisation's ε₁ first rises through zero at 0.61 eV, but with an ε₂ of 26 that is too damped to count as a plasmon. The lowest zero that is sharp, or has little loss, is the plasmon at 11.21 eV.", "Up to 8 eV, the mean ε₂ of the transitions between bands has a local peak of 7.3 at 5.8 eV. For light polarised along c, the ε₂ of the transitions between bands is already over 1 at 0.3 eV, the lowest energy that is looked at, so no onset is given. A clear window, in which it stays under 1 just above the plasmon, is looked for only where the plasmon lies under 5 eV.", "At 633 nm, by axis, ε is −0.91 + 28i across c and 1.3 + 17i along c. Depending on the polarisation, it reflects 59% across c and 50% along c, a contrast of 10 points by the unrounded values.", "Between 0.5 and 5 eV, a small sphere of it in water absorbs with its most prominent peak at 4.80 eV, where its cross-section for each volume is 78 μm² per μm³ and ε is −1.9 + 4.0i for the polarisation that absorbs most. The sphere's plasmon needs ε₁ near −3.5 and a small ε₂.", "From 1.22 eV to 1.87 eV, ε₁ is negative for one polarisation and positive for another, and that is the widest of several such stretches. But to count as hyperbolic it has to be larger in size than ε₂ in both, and no such range is 0.05 eV wide. Within that stretch it comes nearest at 1.55 eV, where ε is 6.6 + 25i across c and −5.7 + 22i along c."]}, "run_times": {"this_property": ["r²SCAN single point with independent-particle optics (4 atoms, 810 k-points, 405-point k-mesh for the optics, 66 bands, k·p interpolation between the k-points): 42 s on 4 vCPUs (Intel Xeon)."]}}